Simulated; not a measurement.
{"formula": "TmAs", "space_group": "Fm-3m", "property": "relaxed structure and ground state", "method": {"name": "BEEF-vdW", "program": "VASP 6.6.1", "in_general": "The crystal is relaxed with density functional theory in VASP, a plane-wave PAW code, using BEEF-vdW, a nonlocal van der Waals functional that was trained on molecules, solids and surfaces, with spin. DFT starts from a learned potential's guess (PET-MAD or PET-OMat) where that lies near the starting structure, and from the starting structure too where the guess goes far. A few collinear magnetic orders are tried wherever a moment survives, and the relaxation keeps the starting symmetry unless such an order lowers it. All this is at 0 K, for perfectly ordered crystals, without zero-point energy, spin–orbit coupling or a Hubbard U. VASP gives the energies, forces and stresses, and our own optimiser moves the atoms and the cell, with the stress corrected for the finite cutoff.", "caveats": ["Holding 4f in the core can leave false steps in formation energy against La and Lu, which keep it in the valence. We haven't measured them in BEEF-vdW. A frozen 4f shell overstates the lanthanides' contraction. In our r²SCAN tests against measured cells, insulators' volumes were typically 2% too large with Pr or Nd and 1 to 2% too small with Dy to Tm, against 0.5% too large with Y, La or Lu.", "Our PAW files hold the 4f electrons of Tm in the core, as those of a trivalent ion, so its 4f moments and levels are left out unless a method treats that shell by name."]}, "notes": ["Tm is calculated as trivalent, with its 4f electrons held in the core, so their moment and levels are left out.", "Holding 4f in the core can leave false steps in formation energy against La and Lu, which keep it in the valence. We haven't measured them in BEEF-vdW. A frozen 4f shell overstates the lanthanides' contraction. In our r²SCAN tests against measured cells, insulators' volumes were typically 2% too large with Pr or Nd and 1 to 2% too small with Dy to Tm, against 0.5% too large with Y, La or Lu."], "structure": {"cell": {"a": 5.756}, "sites": [["Tm", "4a", 0, 0, 0], ["As", "4b", 0.5, 0.5, 0.5]], "relaxed_in": "BEEF-vdW", "starting_structure": "a measured one from the Crystallography Open Database", "before_relaxation": {"space_group": "Fm-3m", "cell": {"a": 5.711}, "sites": [["Tm", "4a", 0, 0, 0], ["As", "4b", 0.5, 0.5, 0.5]]}}, "values": {"volume_Å3_per_atom": 23.84, "density_g_per_cm3": 8.49, "formation_energy_eV_per_atom": -1.473, "band_gap_eV": 0.0, "magnetic_order_without_4f_moments": "none"}, "measured": ["Measured at an unlisted temperature: a = 5.711 Å (Wyckoff, Crystal Structures, volume 1, 1963; COD 9008750). The relaxed volume is 2.4% larger."], "notes_on_the_results": {"notes": ["Relaxed TmAs: space group Fm-3m, 2 atoms in the primitive cell, 23.84 Å³ per atom, 8.49 g/cm³", "Neighbours: Tm has 6 As at 2.88 Å [TmAs₆ octahedron]. As has 6 Tm at 2.88 Å.", "Formation energy: −1.473 eV per atom, from hcp Tm (space group P6_3/mmc) and grey As (space group R-3m).", "Magnetism: no moments. No lower state came from starting with parallel spins. Tm's 4f moment is left out, since its 4f electrons are held in the core.", "Band gap (BEEF-vdW): none, so it is a metal. Its electrons could fill whole bands, but these overlap the next by at least 0.84 eV. The density of states at the Fermi level, averaged over about 0.1 eV, is 0.10 per eV per atom."]}, "run_times": {"this_calculation": ["VASP, BEEF-vdW single point, 3 runs (2 atoms, light settings): from 10 s (5×5×5 k-mesh, spin-polarised) to 16 s (1,024 k-points, spin-polarised) on 16 vCPUs (Intel Xeon), summing to 36 s.", "The learned potential PET-OMat, finite-difference Hessian to precondition DFT's relaxation, 2 runs (2 atoms): 8 to 9 s each on 4 vCPUs (AMD EPYC).", "VASP, BEEF-vdW relaxation, 2 runs (2 atoms, 3 steps): 27 s (1,024 k-points) and 52 s (13×13×13 k-mesh) on 16 vCPUs.", "VASP, BEEF-vdW single point with band energies (2 atoms, 1,024 k-points, bands at 96 k-points): 24 s on 16 vCPUs (Intel Xeon).", "Together these used 38 vCPU-minutes."]}}